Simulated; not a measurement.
{"formula": "CaSc2O4", "space_group": "Cmcm", "property": "point defect", "of": {"defect": "Cl on O's site", "site": ["O", "4c", 0, 0.4505, 0.25]}, "method": {"name": "HSE06 supercell at one k-point, with the atoms held where r²SCAN left them after a search in PBEsol, and corrected for its size", "program": "VASP 6.6.1, with our DFT code for the band gap and the permittivities, and pydefect 0.10.1 for the correction"}, "notes": ["Charges from +1 to −1 were calculated, in a supercell of 98 atoms whose images lie 10.3 Å apart. There, at one mean-value k-point, away from Γ, VASP relaxed twelve defect structures with PBEsol, and then, with r²SCAN, the best at each charge that the defect held. A relaxation stops, often at its first step in the second functional, once it is predicted to gain under 4 meV more in the first or 8 meV in the second, and that gain is counted. One that runs out of steps may have up to 50 meV left. The size correction (after Kumagai and Oba) uses a static permittivity of 18 to 23 by axis. Of three sites it is on the one that is lowest at a charge of +1, by 0.18 and 0.40 eV in PBEsol. Its other charges were started only there, and on another site its levels may differ.", "Only the nearest neighbours are listed, so longer bonds may be left out.", "The remaining notes are on the crystal's structure and ground state.", "The gap in r²SCAN is typically 20 to 30% too narrow, by our tests."], "caution": "Some of these results are doubtful; see the notes after them.", "values": {"host_band_gap_eV": 4.49, "stable_charges": [1, 0], "further_charges_may_be_stable": true, "transition_levels": [{"charges": "+1/0", "above_valence_band_eV": 4.46, "below_conduction_band_eV": 0.03, "kind": "shallow donor"}]}, "structure": {"cell": {"a": 3.111, "b": 10.277, "c": 10.363}, "sites": [["Ca", "4c", 0, 0.1121, 0.25], ["Sc", "8f", 0, 0.3663, 0.0724], ["O", "4a", 0, 0, 0], ["O", "4c", 0, 0.4505, 0.25], ["O", "8f", 0, 0.2657, 0.61]], "relaxed_in": "r²SCAN", "starting_structure": "a calculated one from the Alexandria database"}, "ground_state": {"method": "r²SCAN", "program": "our DFT code", "energy_above_hull_meV_per_atom": 16, "magnetic_order": "none"}, "notes_on_the_results": {"notes": ["VASP then ran HSE06 on two of the defect's structures and on the perfect cell, with the atoms held. Those are the states that were stable in r²SCAN or might become so, and the hybrid hasn't tested any other charge. The valence-band top is the perfect cell's highest level, moved by r²SCAN's step from its k-point to the true top, and the gap of 4.5 eV is HSE06's by our DFT code.", "As the Fermi level rises through the gap, the defect's charge goes from +1 to 0. (+1/0) is shallow: no deeper state of its electron was found, and a hydrogen-like model with a calculated band mass of 0.88 free-electron masses binds it by roughly 0.029 eV. No negative state was found to be stable in the gap (but no starting structure put a second electron into the first one's distortion).", "Counting from the valence-band top, the study from r²SCAN's energies, in the same gap, has (+1/0) at 4.45 eV. That study's energy at a charge of 0 isn't plain r²SCAN's, whose self-interaction tends to spread a carrier. The trapped electron's energy is taken from its orbital, as calculated in the same structure without that carrier. Not all of that study's levels are settled.", "At a charge of +1, it has 2 Sc at 2.39 Å and 2 Ca at 2.56 Å, where O had 2 Sc at 2.03 Å and 2 Ca at 2.28 Å.", "At a charge of 0, HSE06 leaves a force of 1.1 eV/Å, net of any in the perfect cell, on an atom of a localised state that misses being stable by 0.28 eV, so that state might gain up to some tenths of an eV by relaxing.", "At a charge of −1 the extra electrons spread widely from each of the search's usual starting structures that settled in PBEsol, whose conduction band lies too low. So four distorted starting structures were relaxed again at a k-point where that band lies 0.37 eV higher. None gave a settled structure with those electrons localised in the gap. A DX centre isn't ruled out.", "A shallow level's depth isn't the hybrid's own, since the model takes its mass and permittivity from the study in r²SCAN. HSE06 often makes so wide a gap too narrow, by a few tenths of an eV or, in the widest, by over 2 eV, so levels may lie further from one edge or both than is given, and one just inside the true gap may be missed.", "The remaining notes are on the crystal's structure and ground state.", "The crystal lies 16 meV per atom above another structure of this formula, a measured one (COD 1528585) in space group Pnma."], "on_the_method": {"known_error": "Twenty donors' levels were 0.13 eV from measured ones on average, but the eight deeper than 0.1 eV were 0.3 off and the worst 1.2."}}, "run_times": {"this_property": ["Our DFT code, r²SCAN single point (14 atoms, 80 k-points): 13 s on 4 vCPUs (AMD EPYC).", "Our DFT code, HSE06 single point (14 atoms, 48 k-points): 42 s on 16 vCPUs (AMD EPYC).", "Our DFT code, r²SCAN single point with band energies (14 atoms, 108 k-points, bands at 4 k-points): 12 s on 4 vCPUs (AMD EPYC).", "Our DFT code, r²SCAN DFPT Γ-point phonons, permittivity and Born charges with their ground state (14 atoms, 80 k-points, further k-points of its own for the field's response): 26 s on 16 vCPUs (AMD EPYC).", "pydefect, finite-size charge corrections, 15 runs: 2 to 4 s each on 4 vCPUs (AMD EPYC), summing to 39 s.", "Its runs, timed or not, include those on the perfect crystal, and the semilocal search for the defect's structures."]}}